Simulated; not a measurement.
{"formula": "Cs3SbS3", "space_group": "P2_13", "property": "large polarons", "method": {"name": "r²SCAN+rVV10, by Fröhlich's model and Feynman's solution of it, from the band masses, the Born charges and the vibrations at Γ, with the response to a field in r²SCAN", "program": "dft", "known_error": "In our tests on six simple semiconductors and halides, the electrons' coupling lay within 20% of the value that follows from measurements in five (listed by Devreese, arXiv:cond-mat/0004497) and was half of it in CuCl (whose measured phonon we took from memory), and holes, edges of d or f bands and compounds of Pb, Bi or Po weren't tested."}, "notes": ["Spin–orbit coupling is left out. Where an edge is made of the levels of Sb, other than s levels, it can change that carrier's mass severalfold, and the other values change with the mass.", "Masses are in electron masses, at the polar phonons' energy from each band edge, and α is the Fröhlich coupling. The model leaves out short-range forces, which can trap a carrier whatever its α.", "Here k is in the reciprocal vectors of the cell that is given.", "The remaining notes are on the crystal's structure and ground state.", "The gap in r²SCAN+rVV10 is typically 20 to 30% too narrow, by our tests."], "caution": "Some of these results are doubtful; see the notes after them.", "structure": {"cell": {"a": 10.214}, "sites": [["Cs", "4a", 0.0595, 0.0595, 0.0595], ["Cs", "4a", 0.5636, 0.5636, 0.5636], ["Cs", "4a", 0.8197, 0.8197, 0.8197], ["Sb", "4a", 0.279, 0.279, 0.279], ["S", "12b", 0.0515, 0.2582, 0.3467]], "relaxed_in": "r²SCAN+rVV10", "starting_structure": "a calculated one from the Materials Project"}, "values": {"electron_frohlich_coupling": null, "electron_polaron_binding_meV": null, "electron_polaron_mass_m_e": null, "hole_frohlich_coupling": null, "hole_polaron_binding_meV": null, "hole_polaron_mass_m_e": null, "mean_longitudinal_polar_phonon_meV": null}, "ground_state": {"method": "r²SCAN+rVV10", "program": "dft", "energy_above_hull_meV_per_atom": 0, "magnetic_order": "none"}, "notes_on_the_results": {"notes": ["A polar vibration is so soft that the coupling depends on small errors in the forces. The lowest polar one lies at 29 cm⁻¹, and its kinetic energy is 80% Cs and 11% S. Adding (2.5 meV)² to the square of each vibration's energy changes the coupling by more than our limit of 8%.", "ε∞ is 3.58 and ε₀ is 8.46, and 1/ε∞ − 1/ε₀, as a mean over directions, is 0.161. The longitudinal polar modes that screen most lie between 6 and 40 meV. One mean stands for them only roughly. Of all this, only ε∞ counts as a value.", "Electrons, at a point near k = (0.44, 0.44, 0.44): the conductivity mass is 3.1, and α uses ⟨√m⟩² = 2.9, over 2 bands. Summed over the polar modes, α is 8.77, and with a mean phonon of 15 meV the length √(ħ/2mω) is 9.4 Å. The polaron is bound by 168 meV, and its mass is 170. The bands' mixing, which is left out, would make the polaron heavier. The polaron's binding and mass are unsure, since so strongly coupled a carrier may well trap itself and hop, which a large polaron's model doesn't describe. At 0.42 Å⁻¹ from this edge the band is still within 0.04 eV of it, where even the heaviest fitted mass would put it 0.14 eV away. So the band is flatter along that way than the model takes it to be, or has another valley there, and these carriers' values are rough. None of these numbers for the electrons counts as a value, since they rest on that soft vibration.", "Holes, at X: the conductivity mass is 0.049, and α uses ⟨√m⟩² = 6.9, over 2 bands. Summed over the polar modes, α is 13.62, and with a mean phonon of 15 meV the length √(ħ/2mω) is 6.0 Å. The polaron is bound by 343 meV, and its mass is 0.14. With the band's anisotropy, the coupling is taken to add to the polaron's mass as α = 4.25 would in a round band. The bands' mixing, which is left out, would make the polaron heavier. By direction and band, the masses run from about 2.4 to 26 or more, so one mass stands for them only roughly. The polaron's binding and mass are unsure, since so strongly coupled a carrier may well trap itself and hop, which a large polaron's model doesn't describe. None of these numbers for the holes counts as a value, since they rest on that soft vibration, and since in some directions their band turns back short of the energy at which its mass is fitted, which can make the conductivity mass several times too light.", "The remaining notes are on the crystal's structure and ground state.", "Learned potentials relaxed some other structures of this formula and put them higher, and DFT didn't calculate them, so one may still be lower."]}, "run_times": {"this_property": ["r²SCAN+rVV10 finite-difference Γ-point phonons with their ground state (28 atoms, 3×3×3 k-mesh): 3.0 min on 16 vCPUs (AMD EPYC).", "r²SCAN DFPT permittivity and Born charges with their ground state (28 atoms, 3×3×3 k-mesh, further k-points of its own for the field's response): 33 s on 16 vCPUs (AMD EPYC).", "r²SCAN+rVV10 single point with band energies, 3 runs (28 atoms, 3×3×3 k-mesh): from 10 s (bands at 1 k-point) to 91 s (bands at 134 k-points) on 16 vCPUs, summing to 2.6 min.", "Together these used 1.7 vCPU-hours."]}}